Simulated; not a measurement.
{"formula": "La3Ni8Rh", "space_group": "R-3m", "property": "Bader charges", "method": {"name": "r²SCAN, with Bader's analysis of the density", "program": "our DFT code", "known_error": "In our tests on over 100 crystals, our DFT code's and VASP's mean charges of an element differed by 0.01 e in the median, and by about 0.3 e at most, in perchlorates, where our DFT code's match a calculation with all the electrons."}, "notes": ["Sites are numbered by element in the order of the structure's list, and are given only where an element's atoms differ by 0.05 e or more.", "A Bader charge is not an oxidation state: in a salt it's usually smaller, and in an alloy it also counts how the atoms share the space.", "Our own script averages the atoms' charges, and gives any maximum of the density on a bond between two like atoms of a non-metal or metalloid to those atoms.", "Electrons between the atoms, as in an electride, count as an atom's unless the density has a maximum there."], "caution": "The crystal's structure or ground state is in some doubt; see the notes after the results.", "values": {"mean_charges_e": {"La": 1.29, "Ni": -0.36, "Rh": -0.95}, "charges_of_unlike_sites_e": {"La1": 1.41, "La2": 1.22, "Ni1": -0.26, "Ni2": -0.4}, "mean_basin_volumes_Å3": {"La": 19.3, "Ni": 13.5, "Rh": 18.8}}, "structure": {"cell": {"a": 5.022, "c": 25.409}, "sites": [["La", "3a", 0, 0, 0], ["La", "6c", 0, 0, 0.1374], ["Ni", "6c", 0, 0, 0.333], ["Ni", "18h", 0.1659, 0.8341, 0.256], ["Rh", "3b", 0, 0, 0.5]], "relaxed_in": "r²SCAN", "starting_structure": "a calculated one from the Open Quantum Materials Database"}, "ground_state": {"method": "r²SCAN", "program": "our DFT code", "energy_above_hull_meV_per_atom": 16, "magnetic_order": "ferromagnetic", "kind_of_order_is_decided_in_this_method": false}, "notes_on_the_results": {"notes": ["The remaining notes are on the crystal's structure and ground state.", "The magnetic order is undecided, since the lowest states are too close to rank with confidence. DFT often gives a metal weak moments that the real one lacks, so this one's may not be real."]}, "run_times": {"this_property": ["Our DFT code, r²SCAN single point with Bader charges (12 atoms, 512 k-points, spin-polarised): 46 s on 16 vCPUs (AMD EPYC)."]}}